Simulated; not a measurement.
{"formula": "Pu2TeI2", "space_group": "R-3m", "property": "relaxed structure and formation energy", "method": {"name": "r²SCAN+rVV10", "program": "dft", "known_error": "On compounds of Pa to Cm in our tests, with or without rVV10, it missed over 50 measured formation enthalpies by 0.07 to 0.08 eV per atom and 147 volumes by 2.2% on average."}, "notes": ["A learned potential took the relaxation's first steps, and DFT finished it. No distortion of lower symmetry was looked for, except any that an order of spins or orbitals brings, so the crystal may be unstable against one.", "The values with spin–orbit coupling rest on a further run, with no atom moved and the spins started along c. All the others leave it out. With Pa to Cm we haven't tested the coupling's effect on the formation energy against measurement, and it can differ much between functionals and between programs.", "The hull is built from a list of measured and predicted phases of these elements, in the same method. Most of those were relaxed by a learned potential and then loosely by DFT, which in a few left the potential's cell as it was.", "In our tests the cohesive energies of Th to Cm missed by up to 1 eV per atom.", "The density takes Pu's mass number as 244.", "The states at the Fermi level are averaged over about 0.1 eV.", "Our list of phases has no other structure of this formula, so none was compared.", "A partly filled 5f shell has several states in r²SCAN, and a calculation can end in one that is up to 0.1 eV per atom above the lowest, with another gap and another ranking of the magnetic orders. In our tests, r²SCAN's volumes for metals with moments on plutonium ran from 6% too small to 10% too large.", "The moments on plutonium are the spins alone, without the orbital moment, which opposes the spin and is usually as large or larger. The real moments on plutonium, and their order, may be quite different, and in many such metals they vanish. With five 5f electrons plutonium's real moment is about 1 μB at most, and with six it is zero, so a larger spin here doesn't mean a larger real moment.", "Plutonium has no stable isotope, so this crystal is radioactive.", "DFT can miss strong correlation in the 5f bands of plutonium, so the real states at the Fermi level may be quite different.", "Without a U, r²SCAN+rVV10 can turn an insulating oxide or halide with moments into a metal.", "r²SCAN+rVV10 can give a metal moments that are too large, or that the real one lacks, and can choose the wrong order."], "caution": "Some of these results are doubtful; see the notes after them.", "values": {"formation_energy_eV_per_atom": -1.421, "energy_above_hull_meV_per_atom": 0, "cohesive_energy_eV_per_atom": 3.99, "band_gap_eV": 0.0, "states_at_fermi_level_per_eV_per_atom": 0.44, "unenhanced_sommerfeld_coefficient_mJ_per_K2_per_mol_of_atoms": 1.04, "density_g_per_cm3": 7.93, "volume_Å3_per_atom": 36.42, "magnetic_order": "ferromagnetic", "kind_of_order_is_decided_in_this_method": false, "net_moment_μB_per_formula_unit": 11.94, "formation_energy_with_spin_orbit_eV_per_atom": -1.287, "band_gap_with_spin_orbit_eV": 0.0, "states_at_fermi_level_with_spin_orbit_per_eV_per_atom": 1.52, "dimensions_of_bonding": 2, "is_polar": false, "nearest_neighbours_Å": {"Pu–Te": 3.14, "Pu–I": 3.19}, "neighbours": {"Pu": "3 Te at 3.14 Å and 3 I at 3.19 Å [PuTe₃I₃ octahedron]", "Te": "6 Pu at 3.14 Å", "I": "3 Pu at 3.19 Å"}, "lowest_mixture_of_other_formulas": [{"formula": "PuI2", "space_group": "I4/mmm", "share_of_atoms": 0.6, "formation_energy_eV_per_atom": -1.401, "structure_is_by_analogy": true}, {"formula": "PuTe", "space_group": "Fm-3m", "share_of_atoms": 0.4, "formation_energy_eV_per_atom": -1.446, "structure_is_from": "the Materials Project"}], "energy_above_that_mixture_meV_per_atom": -2}, "structure": {"cell": {"a": 4.392, "c": 32.701}, "sites": [["Pu", "6c", 0, 0, 0.3898], ["Te", "3a", 0, 0, 0], ["I", "6c", 0, 0, 0.2175]], "relaxed_in": "r²SCAN+rVV10", "before_relaxation": {"source": "a calculated one, made by putting other elements into a structure from the Materials Project or the Crystallography Open Database and relaxing it with the learned potential PET-OMat", "space_group": "R-3m", "cell": {"a": 4.392, "c": 35.232}, "sites": [["Pu", "6c", 0, 0, 0.3847], ["Te", "3a", 0, 0, 0], ["I", "6c", 0, 0, 0.2274]]}}, "notes_on_the_results": {"notes": ["Through its 3 Te and 3 I, Pu shares edges with 9 Pu, and corners with 3 Pu (Pu–Te–Pu 180°).", "The strongest bonds, judged by their lengths, form layers, and the shortest contact between those is I–I at 4.18 Å.", "The formation energy is relative to distorted δ-Pu (not its usual form, antiferromagnetic in r²SCAN+rVV10, unlike the real metal), trigonal Te and solid I₂.", "The magnetic order is undecided, since the lowest states are too close to rank with confidence.", "Spin–orbit coupling's change in the states at the Fermi level is so large that it may come from a sharp peak in the density of states, and is then unreliable."]}, "run_times": {"relaxation_and_ground_state": ["r²SCAN+rVV10 single point, 9 runs (spin-polarised): from 41 s (5 atoms, 64 k-points) to 3.8 min (10 atoms, 100 k-points, light settings) on 4 vCPUs (AMD EPYC), summing to 15 min.", "r²SCAN+rVV10 single point, 9 runs (spin-polarised, light settings): from 27 s (10 atoms, 128 k-points) to 9.2 min (20 atoms, 64 k-points) on 16 vCPUs, summing to 15 min.", "r²SCAN+rVV10 relaxation, 4 runs (spin-polarised): from 94 s (5 atoms, 578 k-points, 2 steps) to 2.3 min (5 atoms, 242 k-points, 11 steps) on 16 vCPUs (AMD EPYC), summing to 8.0 min.", "r²SCAN+rVV10 single point with band energies, 2 runs (5 atoms, 578 k-points, spin-polarised): 2.0 min (bands at 40 k-points) and 2.4 min (bands at 144 k-points) on 16 vCPUs (AMD EPYC).", "r²SCAN+rVV10 single point with density of states (5 atoms, 98 k-points, 784-point k-mesh for the density of states, spin-polarised): 51 s on 16 vCPUs (Intel Xeon).", "r²SCAN+rVV10+SOC single point with density of states (5 atoms, 98 k-points, 784-point k-mesh for the density of states): 1.9 min on 16 vCPUs (AMD EPYC).", "Together these used 9.0 vCPU-hours."]}}